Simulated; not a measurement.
{"step": "Ir(MeCp)(chd)* → Ir(chd)* + (MeCp)*", "covered_by": "(MeCp)*, 2 in the cell, or 1.2 a nm²", "abbreviations": {"MeCp": "methylcyclopentadienyl, C6H7", "chd": "1,3-cyclohexadiene, C6H8"}, "face": "Ir(111)", "about": "Part of a network of reactions for the thermal atomic layer deposition of Ir on itself. The slab was cut from the crystal at rev-vdW-DF2's lattice (a = 3.859 Å), and is 11.1 Å thick, with its lowest 67% of atoms held. In rev-vdW-DF2's tests of this slab with Cl, CO and an adatom, a finer k-mesh than the energies' moved an energy of adsorption by up to 0.02 eV (1.0%), a wider cell (where the site was the same) by 0.05 eV (2.3%), and more held layers by 0.06 eV (2.9%), where the percentages are of those energies' mean size.", "method": "Plane-wave PAW DFT in our DFT code. rev-vdW-DF2 made the structures and vibrations, from starts that learned potentials proposed, and r²SCAN+rVV10, optB88-vdW and RPBE are single points on those structures. optB88-vdW is close kin to rev-vdW-DF2, so their agreement shows little. RPBE has no dispersion, so it binds large fragments too weakly, to the slab and to each other. A star marks what is adsorbed. Energies are electronic, with no zero-point energy unless they say so. PET-MAD ran with D3 dispersion. The slab is Ir150, with its lowest 100 atoms held, in a cell of 1.61 nm² by 32.5 Å, with a dipole correction. Its k-mesh is 2×2 shifted for structures and 3×3 shifted for energies, which are extrapolated from a Gaussian smearing of 0.2 eV. Each energy had a search for lower electronic states. rev-vdW-DF2's also tested for a magnet, and the other methods have spin only where it found one. In a bond or a structure the slab's atoms are marked (s) and the layer's (l), and z is from the slab's highest atom under the layer alone. Atoms count as bonded within 1.22 times the sum of their covalent radii plus 0.1 Å, and hollows of different stacking aren't told apart. Wavenumbers are with the slab held still, so by the reduced mass the stretch of a bond to one of its atoms is too low, by up to about half where that atom is much the lighter. The layer is held still too, so the stretch of a heavy atom's bond to one of its light atoms can be several times too low. The layer's copies are spectators, and whatever the equation names is added to them. Every structure has that same count, which stay whole on the slab but are arranged anew, and its energy is taken against the layer alone, as its own search arranged it, which needn't be the lowest way. What is added can squeeze the spectators into the rest of a small cell, which can cost more than on a wide face at this coverage. Only a metal atom that is added, bare or in a complex, may bond to spectators, and not if one of its ligands is their like. Any other bond to one counts as another species, and so as another step. Whether such a layer would form, or last at a process's temperature, isn't tested here. Each reactant and product is at its lowest found, in a cell of its own with the whole layer. But Ir(MeCp)(chd)* was sought by landing the free molecule, so a lower form may lie behind a barrier. A path may pass through such a form, and the values still count from the given one.", "the_layer_alone_in_rev-vdW-DF2": {"copies_by_their_bonds": {"C to 1 Ir (×5)": 2}}, "search": "The learned potential PET-MAD began 64 scans, tried tops in 128 further arrangements of the spectators, and refined the lowest. DFT tried 3 of its lowest paths, and a lower one may exist. Moves between sites, of the spectators too, are taken to be faster than the step.", "known_errors": ["Against 15 barriers of small molecules on Ru, Rh, Ir and NiAl, derived from measurements (three are those of functionals that match molecular beams, one of them RPBE), the mean absolute error was 0.41 eV (46% of the mean size) in rev-vdW-DF2, 0.50 (55%) in r²SCAN+rVV10, 0.35 (39%) in optB88-vdW and 0.16 (18%) in RPBE. On average rev-vdW-DF2 put the 7 from the gas 0.56 eV (77%) too low, the 5 splittings on the surface 0.29 eV (31%) too low and the 3 recombinations 0.28 eV (22%) too high. In rev-vdW-DF2, 29 differences between them of over 0.2 eV (0.87 on average) were 58% off, and 86% had the right sign. So rev-vdW-DF2 missed our pass mark (0.2 eV and 25%, with differences under 50% off and 85% right in sign). RPBE met it. Trends between faces are barely tested. No measured case had a halogen, a precursor or a large ligand, or was on Mo or a silicide.", "In all 26 whole reactions that were checked against tabulated enthalpies (of metal halides, carbonyls and RuO₄), all four methods put the way from the gaseous precursor to the film too far uphill, by a mean 1.6 to 1.9 eV a molecule (47% to 57% of the mean size). Their spread doesn't show this error, and how it's shared among the steps is unknown.", "That check is of clean faces. Among spectators only two values were checked, water's binding among O on Ru and CO's barrier to burning among O on Rh (with 0.44 of a layer, against the measured 0.5), and the mean absolute error was 0.18 eV (20% of the mean size) in rev-vdW-DF2, 0.33 (37%) in r²SCAN+rVV10, 0.18 (21%) in optB88-vdW and 0.27 (30%) in RPBE. These are too few for a pass.", "A lower arrangement may exist. A fragment that is no step's reactant has seldom had such a start.", "Of 161 random states and tops on covered faces, a search twice as long from another seed found one lower by over 0.1 eV for 29 (18%), by 1.12 eV at most, and only a higher one for 25. It found one for 1 of the 2 that had none.", "In 14 random cases with no spin in the narrower cells, VASP's r²SCAN+rVV10 gave the saddles' heights over their two ends within 0.008 eV of this program's on average (1.0% of their mean size), and 0.04 eV at worst."], "outcome": "On the lowest proposed path DFT couldn't converge this step's saddle, so the barrier is only an estimate, which may be too high or too low. The top is no stationary point: DFT relaxed it with its reacting coordinates held where PET-MAD's path was highest, and with springs on any other bond within the adsorbate that was about to part. ", "in_rev-vdW-DF2": {"apart": {"Ir(MeCp)(chd)*": "no bond to the slab"}, "at_the_top": {"bonds_to_the_slab_Å": {"C6–Ir(s)": [2.17], "C7–Ir(s)": [2.22], "C9–Ir(s)": [2.13], "C11–Ir(s)": [2.13], "C13–Ir(s)": [2.15]}, "own_bonds_Å": {"C2–C6": 1.51, "C6–C7": 1.44, "C7–C9": 1.49, "C9–C11": 1.5, "Ir1–C13": 2.17, "C6–C13": 1.5, "C11–C13": 1.47, "Ir1–H14": 1.76, "C13–H14": 1.23, "Ir1–C15": 2.13, "Ir1–C17": 2.13, "C15–C17": 1.43, "Ir1–C19": 2.2, "C17–C19": 1.43, "C19–C21": 1.52, "C21–C24": 1.54, "Ir1–C27": 2.1, "C15–C27": 1.45, "C24–C27": 1.51}, "bader_charge_e": 0.03, "bader_charges_e": {"Ir1": 0.37, "C2": 0.03, "C6": -0.04, "C7": -0.08, "C9": -0.08, "C11": -0.09, "C13": -0.23, "C15": -0.09, "C17": -0.09, "C19": -0.1, "C21": 0.06, "C24": 0.06, "C27": -0.04}, "work_function_eV": {"the_layer_alone": 4.43, "with_it": 3.54}, "wavenumbers_cm-1": "49i 33 56 61 71 112 122 147 180 202 214 225 239 295 338 366 393 407 434 459 503 545 553 578 595 620 629 727 769 786 831 838 838 848 854 868 893 898 905 923 939 986 992 1005 1008 1010 1049 1052 1090 1115 1135 1161 1211 1214 1218 1251 1260 1296 1314 1341 1350 1375 1392 1411 1414 1425 1425 1448 1494 1802 2894 2906 2916 2939 2950 2963 3004 3008 3014 3025 3047 3064 3070 3079", "to_the_nearest_spectators_Å": ["H20–H(l) 2.11", "Ir1–H(l) 3.19"], "structure_Å": "Ir1 0.00 0.00 3.11; C2 -1.70 -3.60 2.90; H3 -0.71 -3.94 2.57; H4 -2.39 -4.46 2.83; H5 -1.64 -3.30 3.97; C6 -2.21 -2.45 2.08; C7 -3.59 -2.07 2.01; H8 -4.40 -2.69 2.41; C9 -3.75 -0.59 1.90; H10 -4.49 -0.10 2.55; C11 -2.35 -0.05 1.90; H12 -2.15 0.95 2.32; C13 -1.42 -1.17 1.96; H14 -0.23 -1.41 2.09; C15 -0.17 -0.66 5.13; H16 -0.99 -1.28 5.49; C17 -0.25 0.77 5.09; H18 -1.17 1.29 5.37; C19 0.90 1.42 4.53; H20 0.80 2.50 4.37; C21 2.27 0.94 4.98; H22 2.40 1.19 6.05; H23 3.05 1.48 4.43; C24 2.39 -0.58 4.76; H25 2.87 -1.08 5.62; H26 3.02 -0.80 3.88; C27 1.03 -1.18 4.50; H28 1.03 -2.26 4.29; Ir(s) -2.85 -2.75 0.03; Ir(s) -4.22 -0.32 -0.15; Ir(s) -1.44 -0.33 -0.01; H(l) 1.58 2.66 2.42; H(l) -0.83 3.07 2.81"}}, "notes": ["Ir(MeCp)(chd)* is bound differently on the clean face (C to 1 Ir), so the two faces' values are of unlike states.", "The clean face's top is no saddle.", "In RPBE the reactant lies above the free molecule at this structure, so barriers and rates from that state mean little there."], "doubts": ["The barrier to getting through the layer from the gas has no estimate here, and may be what limits this step."], "run_times": ["a search for a fragment's layers with the learned potential PET-MAD (241 atoms): 2,875 s on 16 vCPUs (AMD EPYC).", "anneals by molecular dynamics, and relaxations with a learned potential, and not DFT (176 atoms): 143 s on one shared H100.", "relaxations with a learned potential, and not DFT (176 atoms): 1 s on one shared H100.", "rev-vdW-DF2 relaxation of a slab in our DFT code, 4 runs (176 atoms): 231 to 482 s each on 16 vCPUs (AMD EPYC).", "a run of our DFT code that needed more memory, 2 runs (176 atoms): 239 to 339 s each on 16 vCPUs (AMD EPYC).", "rev-vdW-DF2 single point on a slab in our DFT code, with a search for lower electronic states, 3 runs (176 to 204 atoms): 678 to 1,202 s each on 32 vCPUs (AMD EPYC, Intel Xeon).", "a search for a fragment's poses with the learned potential PET-MAD (178 atoms): 1,003 s on 16 vCPUs (AMD EPYC).", "a search for a step's saddles with the learned potential PET-MAD, 2 runs (178 to 204 atoms): 3,886 to 12,202 s each on 16 vCPUs (AMD EPYC).", "a search for a fragment's poses among spectators with the learned potential PET-MAD (204 atoms): 877 s on 16 vCPUs (AMD EPYC).", "rev-vdW-DF2 search for a saddle and its ends in our DFT code, with the learned potential PET-MAD choosing the steps (204 atoms): 17,467 s on 16 vCPUs (AMD EPYC).", "r²SCAN+rVV10 single point on a slab in our DFT code, with a search for lower electronic states (176 atoms): 937 s on 16 vCPUs (AMD EPYC).", "optB88-vdW single point on a slab in our DFT code, with a search for lower electronic states (176 atoms): 456 s on 16 vCPUs (AMD EPYC).", "RPBE single point on a slab in our DFT code, with a search for lower electronic states (176 atoms): 268 s on 16 vCPUs (AMD EPYC).", "rev-vdW-DF2 single point on a slab in our DFT code, with a search for lower electronic states (176 atoms): 311 s on 16 vCPUs (Intel Xeon).", "r²SCAN+rVV10 single point on a slab in our DFT code, with a search for lower electronic states (204 atoms): 594 s on 32 vCPUs (AMD EPYC).", "optB88-vdW single point on a slab in our DFT code, with a search for lower electronic states (204 atoms): 140 s on 32 vCPUs (AMD EPYC).", "RPBE single point on a slab in our DFT code, with a search for lower electronic states (204 atoms): 444 s on 32 vCPUs (Intel Xeon).", "rev-vdW-DF2 force constants of an adsorbate by finite differences in our DFT code, 5 runs (204 atoms): 2,761 to 3,738 s each on 16 vCPUs (AMD EPYC, Intel Xeon)."]}